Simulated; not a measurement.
{"material": "amorphous SiO₂/largely crystalline HfO₂ with an oxide layer of 75% Ti and 25% Ga", "family": "dipole layers between amorphous silica and largely crystalline hafnia", "design": {"dopant": "Ga", "codopant": "Ti", "share": 75}, "added_cations_1e14_per_cm2": {"Ga": 1.81, "Ti": 5.44}, "method": "Learned potentials made this structure. NEP89 quenched the two films, and PET-MAD relaxed them, and then, with every mass set to 25 u, melted the middle of the stack at 5000 K, held it at 3200 K for 4.5 ps, cooled it to 1400 K in 9 ps and then to 100 K, and relaxed it. r²SCAN at 500 eV (PAW, Γ point, dipole correction) then relaxed it for up to 12 steps, towards 0.12 eV/Å. Atoms tagged 0 stayed where the potentials put them, and those tagged 2 moved as one body. The undoped stacks' and crystalline oxides' values were calculated beforehand in the DFT code, with the same PAW files. A threshold shift is the vacuum step of a blank, which is the same stack with a layer of HfO₂, less this stack's.", "check_against_measurements": "This method missed its check: for six elements, differences between mean shifts were 0.32 V off, where 0.25 was allowed and predicting no change gives 0.44. That supports a large change's direction, and not its size. The other quantities are unchecked. No measured shift was compared for Ga. Measured with Ti alone, in other stacks: about +0.25 V for 1 nm of its oxide (Maeng et al., Applied Physics Letters 96, 082905, 2010).", "limits": "There is no silicon channel, gate metal or fixed charge, and the layer was put at the interface by hand. The potentials have no explicit long-range electrostatics. PET-MAD's energies favour large dipoles more than r²SCAN's do, so it probably exaggerates differences between layers. The slab's free faces can set its gap. The melt's height is fixed by an assumed volume for each oxide, which the added thickness mostly repeats.", "note": "This is one small glass. Its step scatters from glass to glass by 0.6 to 1.2 V, depending on the layer, so only the mean of many is a prediction. A state's shares are as the DFT code divides it among the atoms, and another division would give other shares.", "zero_of_the_shifts": "The blank only adds HfO₂ to HfO₂, which should shift nothing, yet its vacuum step lies 0.26 ± 0.05 V from that of the stack with no layer, for an unknown cause. So the zero of these shifts is unsure by about that much, and those from the blank were mostly more negative than the measured ones.", "threshold_shift_of_all_cells_V": {"mean": 0.003, "standard_error": 0.065, "cells": 126, "mean_from_the_stack_with_no_layer": 0.259}, "r2SCAN": {"vacuum_step_hafnia_less_silica_eV": -0.828, "slab_gap_eV": 2.704, "highest_filled_state_shares": {"O": 0.95, "Si": 0.0, "Hf": 0.05, "Ti": 0.0, "Ga": 0.0}, "lowest_empty_state_shares": {"O": 0.21, "Si": 0.0, "Hf": 0.03, "Ti": 0.75, "Ga": 0.0}, "threshold_shift_V": -0.263, "largest_force_left_eV_per_angstrom": 0.068, "dopants": {"Ga": {"effective_coordination_number": 4.05, "oxygen_bond_angstrom": 1.879, "share_of_its_oxygens_on_Si": 0.62, "share_of_its_oxygens_on_Hf": 0.38}, "Ti": {"effective_coordination_number": 4.17, "oxygen_bond_angstrom": 1.868, "share_of_its_oxygens_on_Si": 0.19, "share_of_its_oxygens_on_Hf": 0.67}}, "Si_O_Si_bridges": 43, "oxygens_on_one_Si": 10, "O_O_bonds": 0}, "structure_from_the_learned_potentials": {"cell_angstrom": [10.5, 10.5, 29.0], "elements": "O O O Si O O Si Si O O O O O O Si O O Si Si O O O Si O O Si Si Si Si O O O Si Si O O O O O O O O O Si O Si O O O O O O Si Si Si O Si O Si O Si O O Si O Si Si O O O O O O O Hf Hf O O O Hf O O O Hf O Hf Hf O O O O Hf O Hf O O Hf O Hf O Hf O O Hf O Hf O O O O O O Hf O O O O Hf Hf Hf O O O O O Hf O Hf O O O Hf Hf Hf O O Hf O Hf O O O O O O O O Ti O Ga O O Ti O Ti O Ti O Ti O Ga O Ti O O O O", "tags": "01010100010011000111100111110000001010000111001100110011100000001111001121211112211112222111111121111222212212222111221122211112121121122122112111111111111111111111111", "positions_angstrom": [[1.491, 1.993, 8.976], [2.044, 4.3, 10.278], [9.067, 2.102, 5.47], [7.326, 8.845, 13.74], [9.126, 8.83, 7.628], [3.063, 5.629, 12.386], [10.117, 4.784, 8.352], [3.852, 3.66, 6.639], [1.049, 8.034, 7.694], [5.437, 8.443, 10.057], [8.272, 7.332, 5.627], [5.706, 0.946, 8.197], [7.691, 2.077, 10.04], [0.263, 10.15, 9.106], [5.2, 6.271, 7.254], [8.322, 10.027, 5.432], [3.523, 3.583, 8.199], [0.848, 0.848, 9.969], [1.78, 4.944, 11.728], [1.104, 3.848, 12.711], [8.768, 6.607, 11.795], [2.605, 4.09, 5.727], [10.39, 8.672, 8.63], [2.062, 0.275, 10.874], [9.642, 5.062, 14.21], [8.7, 2.057, 11.336], [5.964, 9.625, 10.985], [10.124, 3.734, 13.374], [1.323, 4.971, 6.101], [8.034, 4.657, 5.824], [4.728, 7.453, 6.248], [4.507, 6.543, 8.701], [7.152, 0.854, 8.948], [3.943, 8.838, 6.544], [3.122, 7.663, 10.661], [4.949, 4.838, 6.549], [9.879, 4.98, 9.915], [9.481, 3.463, 7.648], [6.614, 1.457, 5.751], [8.233, 0.871, 7.729], [0.058, 4.29, 5.362], [7.167, 10.172, 10.031], [3.07, 1.369, 12.982], [4.075, 7.93, 9.383], [1.112, 4.947, 7.729], [1.286, 8.006, 6.082], [10.14, 1.427, 10.917], [3.642, 2.318, 10.52], [4.82, 10.1, 6.117], [6.773, 6.34, 7.515], [5.583, 1.007, 17.077], [10.086, 7.715, 9.856], [9.26, 3.594, 6.03], [5.319, 1.043, 6.607], [2.674, 3.059, 9.452], [2.401, 8.264, 13.071], [3.401, 1.006, 11.446], [9.29, 6.03, 7.712], [9.034, 8.709, 6.003], [0.013, 8.662, 5.354], [8.076, 6.075, 6.631], [2.578, 8.879, 5.693], [1.52, 6.485, 5.604], [8.101, 0.973, 6.106], [7.851, 3.212, 15.114], [3.334, 7.252, 12.256], [9.936, 6.394, 10.744], [0.769, 6.209, 11.641], [3.565, 8.89, 8.123], [4.25, 2.17, 6.211], [4.752, 0.153, 11.275], [8.04, 1.331, 12.703], [6.842, 5.261, 22.94], [7.498, 3.651, 19.827], [4.13, 5.498, 23.04], [4.504, 9.555, 19.456], [2.878, 4.954, 17.45], [2.928, 7.532, 15.618], [0.687, 6.492, 17.267], [4.246, 1.595, 23.079], [8.153, 0.146, 23.082], [5.953, 0.458, 19.611], [10.361, 4.831, 20.97], [9.976, 8.262, 18.073], [8.118, 1.824, 17.873], [6.911, 7.188, 22.254], [1.347, 3.454, 21.471], [5.208, 7.211, 23.473], [10.427, 3.378, 23.059], [0.674, 0.026, 13.939], [5.424, 2.058, 14.528], [9.344, 2.698, 16.379], [10.043, 7.002, 19.514], [2.02, 0.181, 17.846], [8.312, 1.164, 20.695], [3.001, 0.479, 19.592], [9.504, 8.968, 22.875], [6.09, 8.876, 17.818], [3.655, 5.0, 19.427], [7.101, 6.172, 18.851], [9.557, 0.879, 19.153], [7.97, 7.946, 23.646], [8.257, 6.071, 21.109], [9.12, 4.998, 22.634], [5.637, 1.844, 21.646], [6.204, 2.387, 18.663], [2.66, 2.004, 21.998], [4.84, 5.285, 21.225], [3.292, 9.044, 17.968], [2.275, 4.91, 22.477], [2.924, 10.387, 23.239], [8.429, 8.901, 21.165], [6.332, 3.766, 21.492], [4.909, 3.394, 19.744], [3.245, 9.071, 20.972], [2.011, 3.679, 19.486], [10.203, 6.658, 23.12], [4.119, 8.824, 22.709], [6.253, 6.971, 17.358], [1.564, 8.769, 14.795], [4.577, 3.545, 23.554], [5.438, 10.405, 23.2], [7.965, 3.185, 22.538], [0.978, 8.994, 16.905], [5.429, 3.49, 17.092], [8.806, 5.377, 19.323], [5.662, 6.129, 15.606], [9.331, 1.69, 22.416], [0.368, 1.752, 17.695], [0.152, 0.24, 23.027], [4.489, 6.632, 18.317], [7.187, 10.354, 16.807], [6.774, 0.005, 21.574], [2.65, 7.157, 17.439], [2.51, 0.172, 15.626], [2.823, 7.238, 22.935], [1.633, 0.108, 21.506], [6.726, 9.417, 15.108], [1.239, 6.715, 21.728], [5.744, 8.659, 21.306], [0.284, 1.686, 20.825], [2.346, 6.414, 19.999], [0.781, 8.684, 21.842], [8.7, 7.147, 16.848], [8.749, 0.72, 15.663], [0.049, 7.334, 14.764], [2.706, 2.845, 15.387], [9.974, 5.811, 16.19], [8.881, 9.194, 13.495], [9.328, 6.903, 13.482], [6.228, 4.429, 13.214], [3.103, 1.977, 17.556], [5.892, 6.095, 13.863], [0.51, 4.016, 16.316], [1.962, 1.444, 14.403], [0.537, 9.995, 19.279], [6.844, 2.794, 13.763], [10.34, 2.41, 14.343], [4.507, 2.314, 16.16], [8.656, 9.806, 18.172], [9.379, 0.44, 13.952], [9.029, 3.477, 12.152], [1.918, 3.422, 17.397], [6.516, 9.222, 12.417], [7.458, 7.192, 13.928], [4.843, 7.214, 12.882], [8.949, 4.55, 17.37]]}, "structure_after_r2SCAN": {"cell_angstrom": [10.5, 10.5, 29.0], "elements": "O O O Si O O Si Si O O O O O O Si O O Si Si O O O Si O O Si Si Si Si O O O Si Si O O O O O O O O O Si O Si O O O O O O Si Si Si O Si O Si O Si O O Si O Si Si O O O O O O O Hf Hf O O O Hf O O O Hf O Hf Hf O O O O Hf O Hf O O Hf O Hf O Hf O O Hf O Hf O O O O O O Hf O O O O Hf Hf Hf O O O O O Hf O Hf O O O Hf Hf Hf O O Hf O Hf O O O O O O O O Ti O Ga O O Ti O Ti O Ti O Ti O Ga O Ti O O O O", "tags": "01010100010011000111100111110000001010000111001100110011100000001111001121211112211112222111111121111222212212222111221122211112121121122122112111111111111111111111111", "positions_angstrom": [[1.491, 1.993, 8.976], [2.027, 4.312, 10.254], [9.067, 2.102, 5.47], [7.232, 8.681, 13.681], [9.126, 8.83, 7.628], [3.024, 5.588, 12.384], [10.117, 4.784, 8.352], [3.852, 3.66, 6.639], [1.049, 8.034, 7.694], [5.421, 8.446, 10.022], [8.272, 7.332, 5.627], [5.706, 0.946, 8.197], [7.676, 2.072, 10.01], [0.255, 10.158, 9.058], [5.2, 6.271, 7.254], [8.322, 10.027, 5.432], [3.523, 3.583, 8.199], [0.859, 0.828, 9.938], [1.739, 4.915, 11.717], [1.066, 3.786, 12.661], [8.707, 6.554, 11.732], [2.605, 4.09, 5.727], [10.39, 8.672, 8.63], [2.091, 0.223, 10.788], [9.578, 4.954, 14.14], [8.695, 1.996, 11.29], [5.964, 9.616, 10.947], [10.086, 3.636, 13.318], [1.323, 4.971, 6.101], [8.034, 4.657, 5.824], [4.728, 7.453, 6.248], [4.507, 6.543, 8.701], [7.152, 0.854, 8.948], [3.943, 8.838, 6.544], [3.098, 7.61, 10.622], [4.949, 4.838, 6.549], [9.873, 4.964, 9.907], [9.481, 3.463, 7.648], [6.614, 1.457, 5.751], [8.233, 0.871, 7.729], [0.058, 4.29, 5.362], [7.184, 10.153, 10.011], [3.034, 1.271, 12.928], [4.059, 7.922, 9.371], [1.112, 4.947, 7.729], [1.286, 8.006, 6.082], [10.144, 1.383, 10.883], [3.62, 2.325, 10.525], [4.82, 10.1, 6.117], [6.773, 6.34, 7.515], [5.475, 0.828, 16.914], [10.105, 7.713, 9.862], [9.26, 3.594, 6.03], [5.319, 1.043, 6.607], [2.664, 3.065, 9.448], [2.362, 8.24, 12.978], [3.401, 0.974, 11.396], [9.29, 6.03, 7.712], [9.034, 8.709, 6.003], [0.013, 8.662, 5.354], [8.076, 6.075, 6.631], [2.578, 8.879, 5.693], [1.52, 6.485, 5.604], [8.101, 0.973, 6.106], [7.783, 3.076, 15.0], [3.308, 7.209, 12.217], [9.915, 6.381, 10.729], [0.727, 6.18, 11.652], [3.565, 8.89, 8.123], [4.25, 2.17, 6.211], [4.784, 0.182, 11.214], [8.025, 1.225, 12.612], [6.748, 5.038, 22.786], [7.409, 3.429, 19.672], [4.036, 5.275, 22.886], [4.428, 9.348, 19.3], [2.8, 4.769, 17.295], [2.844, 7.363, 15.452], [0.623, 6.342, 17.159], [4.153, 1.373, 22.925], [8.06, -0.076, 22.928], [5.892, 0.248, 19.429], [10.253, 4.578, 20.796], [9.934, 8.069, 17.982], [8.021, 1.609, 17.745], [6.818, 6.966, 22.099], [1.254, 3.231, 21.317], [5.115, 6.988, 23.319], [10.334, 3.156, 22.905], [0.578, -0.101, 13.805], [5.356, 1.933, 14.383], [9.258, 2.512, 16.273], [9.972, 6.787, 19.404], [1.947, -0.001, 17.714], [8.228, 0.941, 20.55], [2.957, 0.286, 19.426], [9.411, 8.746, 22.721], [6.018, 8.669, 17.705], [3.602, 4.824, 19.27], [6.983, 5.945, 18.741], [9.47, 0.665, 19.015], [7.877, 7.724, 23.492], [8.163, 5.848, 20.955], [9.026, 4.775, 22.48], [5.544, 1.622, 21.492], [6.1, 2.194, 18.516], [2.567, 1.782, 21.844], [4.747, 5.062, 21.071], [3.222, 8.852, 17.804], [2.182, 4.688, 22.323], [2.831, 10.165, 23.085], [8.336, 8.679, 21.01], [6.238, 3.544, 21.338], [4.813, 3.179, 19.6], [3.152, 8.877, 20.818], [1.935, 3.496, 19.321], [10.11, 6.435, 22.965], [4.026, 8.602, 22.555], [6.239, 6.777, 17.22], [1.48, 8.649, 14.7], [4.484, 3.323, 23.4], [5.344, 10.183, 23.046], [7.871, 2.962, 22.384], [0.898, 8.837, 16.773], [5.327, 3.318, 16.952], [8.715, 5.168, 19.19], [5.583, 5.903, 15.487], [9.238, 1.467, 22.262], [0.275, 1.547, 17.569], [0.059, 0.018, 22.873], [4.435, 6.43, 18.139], [7.095, 10.177, 16.734], [6.68, -0.218, 21.42], [2.608, 6.963, 17.263], [2.417, 0.022, 15.495], [2.73, 7.016, 22.781], [1.54, -0.114, 21.352], [6.63, 9.222, 15.054], [1.146, 6.493, 21.574], [5.651, 8.437, 21.152], [0.2, 1.479, 20.666], [2.295, 6.2, 19.865], [0.688, 8.462, 21.688], [8.612, 6.938, 16.771], [8.642, 0.563, 15.532], [-0.016, 7.222, 14.686], [2.606, 2.697, 15.265], [9.909, 5.616, 16.099], [8.792, 9.019, 13.432], [9.245, 6.819, 13.433], [6.174, 4.296, 13.054], [3.017, 1.793, 17.414], [5.808, 5.936, 13.754], [0.413, 3.864, 16.232], [1.86, 1.314, 14.3], [0.47, 9.783, 19.158], [6.777, 2.674, 13.646], [10.286, 2.289, 14.25], [4.419, 2.143, 16.014], [8.597, 9.597, 18.028], [9.287, 0.275, 13.84], [9.003, 3.408, 12.091], [1.837, 3.244, 17.299], [6.458, 9.167, 12.379], [7.367, 7.033, 13.852], [4.82, 7.165, 12.816], [8.846, 4.35, 17.251]]}, "run_times": ["melt and quench of 2 cells with the learned potential PET-MAD, 64 runs (167 atoms): 2,525 to 5,817 s each on 4 vCPUs (AMD EPYC, Intel Xeon).", "r²SCAN relaxation, 128 runs (167 atoms): 104 to 1,191 s each on 16 vCPUs (AMD EPYC, Intel Xeon).", "HSE06 single point, 4 runs (167 atoms): 773 to 1,158 s each on 16 vCPUs (Intel Xeon)."]}